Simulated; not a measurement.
{"formula": "Mg7Au2Ga", "space_group": "P3m1", "property": "plasma frequency and Fermi velocity", "method": {"name": "r²SCAN", "program": "The DFT code and BoltzTraP2 26.3.1", "known_error": "In our tests on 28 metals, its plasma frequencies missed the measured ones by 13% in the median and were mostly too high, most of all in the magnets Fe and FeSn, at 1.7 and 2.6 times the measured."}, "notes": ["BoltzTraP2 interpolated the bands from 5439 irreducible k-points. The sums over the Fermi surface are at 300 K, without spin–orbit coupling. The plasma frequency is Drude's, unscreened. All electrons are taken to have one mean free path λ, which isn't calculated. Correlations that make electrons heavier are left out."], "values": {"plasma_frequency_eV": 5.49, "rms_fermi_velocity_1e5_m_per_s": 7.98, "resistivity_times_mean_free_path_1e-16_ohm_m2": 14.0, "lowest_plasma_frequency_eV": 4.79, "highest_plasma_frequency_eV": 5.81, "resistivity_times_mean_free_path_along_best_axis_1e-16_ohm_m2": 12.8, "resistivity_times_mean_free_path_along_worst_axis_1e-16_ohm_m2": 17.5}, "structure": {"cell": {"a": 4.607, "c": 11.297}, "sites": [["Mg", "1a", 0, 0, 0], ["Mg", "1a", 0, 0, 0.2574], ["Mg", "1a", 0, 0, 0.5273], ["Mg", "1b", "1/3", "2/3", 0.366], ["Mg", "1b", "1/3", "2/3", 0.8513], ["Mg", "1c", "2/3", "1/3", 0.1431], ["Mg", "1c", "2/3", "1/3", 0.6869], ["Au", "1a", 0, 0, 0.7642], ["Au", "1b", "1/3", "2/3", 0.1087], ["Ga", "1c", "2/3", "1/3", 0.4226]], "relaxed_in": "r²SCAN", "starting_structure": "a calculated one from the Alexandria database"}, "ground_state": {"method": "r²SCAN", "program": "dft", "energy_above_hull_meV_per_atom": 56, "magnetic_order": "none"}, "notes_on_the_results": {"notes": ["The plasma frequency is 5.81 eV in the ab plane and 4.79 along c, with a root mean square of 5.49. On their own k-mesh, these sums have 0.38 states per eV and atom at the Fermi level.", "The resistivity times λ is 12.8 × 10⁻¹⁶ Ω m² in the ab plane and 17.5 along c, with a harmonic mean of 14.0."]}, "run_times": {"this_property": ["r²SCAN single point with band energies (10 atoms, 243 k-points, bands at 50 k-points): 22 s on 4 vCPUs (AMD EPYC).", "r²SCAN single point with band energies, 14 runs (10 atoms, 243 k-points): from 11 s (bands at 119 k-points) to 41 s (bands at 1,360 k-points) on 16 vCPUs (AMD EPYC), summing to 6.8 min.", "BoltzTraP2, band interpolation and Boltzmann transport, 5 runs (10 atoms, 8 bands): from 11 s (50 irreducible k-points) to 33 s (2,114 irreducible k-points) on 4 vCPUs (AMD EPYC), summing to 87 s.", "BoltzTraP2, band interpolation and Boltzmann transport (10 atoms, 8 bands, 5,439 irreducible k-points): 4.1 min on 32 vCPUs (AMD EPYC).", "Together these used 4.1 vCPU-hours."]}}